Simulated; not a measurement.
{"title": "Hydrogen abstraction by a radical, on AlN(10-10), with one NH₂ on each top Al and one H on each top N: first AlMe₃ monomer binds at N–H and loses Me as CH₄; and in this step the radical H takes a hydrogen from the grafted group's Me", "sort": "hydrogen abstraction by a radical", "process": "Steps of this sort occur in a plasma's half-cycle of atomic layer deposition. These molecules and this surface are one of many combinations that were calculated for comparison, and need not be a working process.", "equation": "N–AlMe₂* + H → N–AlMe(CH₂)* + H₂", "notation": "A star marks what is bound to the surface. The atoms before a grafted atom count the surface's hydrogens that its ligands have taken, and it may be bonded to more. Me is methyl.", "surface": "AlN(10-10), with one NH₂ on each top Al and one H on each top N, carrying the product of N–H* + AlMe₃ → N–AlMe₂* + CH₄. Its Al atom is bonded to one N and one NH₂ of the face's own", "molecules": ["AlMe₃, trimethylaluminium (TMA)", "H, hydrogen atom"], "series": [{"series": "on several surfaces: first AlMe₃ monomer binds at X–H and loses Me as CH₄; and in this step the radical H takes a hydrogen from the grafted group's Me", "what_changes": "the surface", "here": "AlN(10-10), with one NH₂ on each top Al and one H on each top N"}, {"series": "on AlN(10-10), with one NH₂ on each top Al and one H on each top N: first AlL₃ binds at N–H and loses L as HL; and in this step the radical H takes a hydrogen from the grafted group's L", "what_changes": "the ligand L", "here": "Me"}, {"series": "on AlN(10-10), with one NH₂ on each top Al and one H on each top N: first a precursor of Al binds at N–H and loses Me as CH₄; and in this step the radical H takes a hydrogen from the grafted group's Me", "what_changes": "the rest of the precursor", "here": "AlMe₃ monomer"}, {"series": "on AlN(10-10), with one NH₂ on each top Al and one H on each top N: first AlMe₃ monomer binds at N–H and loses Me as CH₄; and in this step the radical R takes a hydrogen from the grafted group's Me", "what_changes": "the radical R", "here": "H"}], "method": {"slab": "The slab was cut from the bulk crystal, with 4 bilayers and the same ending on its back. That and the lowest 2 bilayers are held. The best arrangements from annealing with the learned potential PET-MAD-S were at most 0.01 eV lower in DFT. The cell has r²SCAN+rVV10's own lattice constants. For this record DFT relaxed all but the 72 held atoms of the slab's 152 (Al₄₉C₂H₄₁N₆₀), in a periodic cell of 10.56 by 9.95 Å at 118° (0.93 nm²) that is 30 Å high. Any DFT that went into making the slab beforehand, as for its lattice constants, was done in our DFT code, another plane-wave PAW code.", "dft": "Plane-wave PAW DFT in VASP 6.6.1, with a cutoff of 500 eV, the Γ point alone, Gaussian smearing of 0.01 eV and a dipole correction. Each gas is one molecule in a box, at the same cutoff. The PAW datasets are VASP's Al, C_GW_new, H_GW and N_GW_new, whose projectors are applied in real space on slabs. Structures were converged on r²SCAN+rVV10's own forces, to 0.03 eV/Å unless a doubt says otherwise, by our optimiser, in which a learned potential only chooses the next point. Each energy is then a single point from a fresh start, with its total moment held at a whole number. Where a closed shell on a slab had orbitals that polarise easily, or a narrow gap, a start with opposed moments was tried too, and a triplet if that won, if the gap was narrow or, in r²SCAN+rVV10, if one atom had filled and empty levels close together. A molecule with a small gap was tried at other total moments. Other methods began from r²SCAN+rVV10's moments, and on a slab kept an open shell's total. The lowest state is given, and that search can miss a lower one. The values in HSE06-D3(BJ), rev-vdW-DF2 and RPBE are such single points on r²SCAN+rVV10's structures, and not those methods' own minima or saddles. RPBE has no dispersion term, so can put a state that dispersion binds, as it does a large adsorbed molecule, far too high. Short launches in RPBE start each run, seed its spins, and print the charges of r²SCAN+rVV10's orbitals, which they then hold still. Their energies and forces, of which VASP can warn, aren't used.", "search": "The radical was set down by rule at the 2 most open sites, and the path was sought in DFT from there, with no wider search. Each saddle has a negative curvature in DFT, and was followed down on both sides. Another path, or another reaction altogether, may exist.", "zero_point_terms": "They are harmonic, from the vibrations of 6 atoms at and around the reacting bonds, with all the others held. Each is for r²SCAN+rVV10's own states, and needn't suit a method whose value is between others. DFT's are from central differences of 0.03 Å, which soften the turning of an X–H, so that a free H₂'s or HF's reads up to about 200i cm⁻¹. "}, "known_errors": ["This sort of step hasn't been checked against measurements. Where 17 of our saddles' energies from the gas were set against experiments, mostly for small molecules on silicon and metals, r²SCAN+rVV10 was off by 0.38 eV on average (70% of their mean size), and too low in 16. On the same structures the error was 0.30 eV (55%) in rev-vdW-DF2, 0.28 eV (51%) in RPBE. These checks, and any counts of repeated searches, are from calculations in our DFT code, another code. On our DFT code's structures for 81 cases, VASP's barriers and energies differed from that code's by a mean 0.016 eV in r²SCAN+rVV10 (1.4% of their mean size), by 0.009 eV or less in HSE06-D3(BJ) and RPBE (under 1%), and by 0.031 eV in rev-vdW-DF2 (3%). In the 38 quickest of 64 cases that were repeated whole, r²SCAN+rVV10's values differed by a median 0.013 eV (1%). But three of those searches ended with another path or site, and had values up to fourfold, or 1.5 eV, apart.", "In our DFT code, a finer k-mesh moved barriers and reaction energies by under 0.01 eV on average (under 1%), and by 0.17 eV at most.", "Energies are electronic ones, extrapolated to no smearing, with no zero-point, thermal or entropy terms and no spin–orbit coupling. They hold for this slab and coverage, and the slab's size wasn't varied for this case."], "reacting_bonds": {"site_and_mechanism": "from a CH₃ bonded to one Al", "bonds_to_form": ["H153–H147"], "bonds_to_break": ["C145–H147"]}, "outcome": "One saddle was found on the path.", "values": [{"quantity": "barrier", "definition": "The energy of the saddle less that of the adsorbed complex. The path itself starts 0.22 eV above the latter, and no barrier between those two was calculated.", "eV": {"r²SCAN+rVV10": 0.32, "HSE06-D3(BJ)": 0.33, "rev-vdW-DF2": 0.3, "RPBE": 0.18}, "agreement": "The slab's 3 methods with dispersion span 0.03 eV, or 9% of r²SCAN+rVV10's value.", "zero_point_term_to_add_eV": {"r²SCAN+rVV10": -0.14}}, {"quantity": "saddle's energy from the gas", "definition": "The energy of the saddle less that of the reactants apart. It's negative where the saddle lies below the gas's level.", "eV": {"r²SCAN+rVV10": 0.03, "HSE06-D3(BJ)": 0.2, "rev-vdW-DF2": -0.03, "RPBE": 0.16}, "agreement": "The slab's 3 methods with dispersion lie on both sides of zero, and span 0.23 eV.", "zero_point_term_to_add_eV": {"r²SCAN+rVV10": -0.05}}, {"quantity": "reverse barrier", "definition": "The energy of the saddle less that of the path's end.", "eV": {"r²SCAN+rVV10": 0.43, "HSE06-D3(BJ)": 0.43, "rev-vdW-DF2": 0.4, "RPBE": 0.5}, "agreement": "The slab's 3 methods with dispersion span 0.03 eV, or 7% of r²SCAN+rVV10's value.", "zero_point_term_to_add_eV": {"r²SCAN+rVV10": 0.01}}, {"quantity": "adsorption energy", "definition": "The energy of the adsorbed complex less that of the reactants apart. It's negative where the gas binds, before it reacts. Only places near the reacting sites were searched.", "eV": {"r²SCAN+rVV10": -0.29, "HSE06-D3(BJ)": -0.13, "rev-vdW-DF2": -0.33, "RPBE": -0.01}, "agreement": "The slab's 3 methods with dispersion agree on the sign, and span 0.20 eV, or 69% of r²SCAN+rVV10's value.", "zero_point_term_to_add_eV": {"r²SCAN+rVV10": 0.09}}, {"quantity": "reaction energy", "definition": "The energy of the products apart less that of the reactants apart. It's negative where the step releases energy. The surface after was relaxed from this path's end, and may not be in its lowest form.", "eV": {"r²SCAN+rVV10": -0.36, "HSE06-D3(BJ)": -0.18, "rev-vdW-DF2": -0.38, "RPBE": -0.35}, "agreement": "The slab's 3 methods with dispersion agree on the sign, and span 0.20 eV, or 56% of r²SCAN+rVV10's value. RPBE, without dispersion, has the same sign as r²SCAN+rVV10.", "zero_point_term_to_add_eV": {"r²SCAN+rVV10": -0.08}}, {"quantity": "reaction energy before anything leaves", "definition": "The energy of the path's end less that of the reactants apart.", "eV": {"r²SCAN+rVV10": -0.4, "HSE06-D3(BJ)": -0.23, "rev-vdW-DF2": -0.43, "RPBE": -0.33}, "agreement": "The slab's 3 methods with dispersion agree on the sign, and span 0.20 eV, or 50% of r²SCAN+rVV10's value. RPBE, without dispersion, has the same sign as r²SCAN+rVV10.", "zero_point_term_to_add_eV": {"r²SCAN+rVV10": -0.05}}, {"quantity": "desorption energy of what leaves", "definition": "The energy of the products apart less that of the path's end. It includes the surface's relaxation afterwards, and no barrier to it was searched for.", "eV": {"r²SCAN+rVV10": 0.04, "HSE06-D3(BJ)": 0.06, "rev-vdW-DF2": 0.04, "RPBE": -0.02}, "agreement": "The slab's 3 methods with dispersion agree on the sign, and span 0.02 eV.", "zero_point_term_to_add_eV": {"r²SCAN+rVV10": -0.02}}], "rate_constants": {"about": "log₁₀ of rates in s⁻¹ over one saddle at one site, by harmonic transition-state theory. Each takes its method's energies, and r²SCAN+rVV10's quantum vibrations of the atoms that the zero-point terms cover, with those under 50 cm⁻¹ raised to that. The spread is that of the methods with dispersion. It isn't the whole error, since tunnelling, other paths, anharmonic motion and the other atoms' entropy are left out. None is given where a barrier is too low for the theory, or from a molecule that the method binds by under 3kT. They haven't been checked against measurements, and aren't rates of growth or etching.", "tables": [{"of": "From the gas over the saddle. It's for a free site and an ideal gas at 1 Torr, and holds while adsorbed molecules mostly desorb again. None is given where they would mostly fill the site.", "rates": [{"celsius": 100, "log10_per_second": {"r²SCAN+rVV10": 5.7, "HSE06-D3(BJ)": 3.3, "rev-vdW-DF2": null, "RPBE": 3.8}}, {"celsius": 200, "log10_per_second": {"r²SCAN+rVV10": 5.5, "HSE06-D3(BJ)": 3.7, "rev-vdW-DF2": null, "RPBE": 4.1}}, {"celsius": 300, "log10_per_second": {"r²SCAN+rVV10": 5.5, "HSE06-D3(BJ)": 4.0, "rev-vdW-DF2": null, "RPBE": 4.3}}, {"celsius": 400, "log10_per_second": {"r²SCAN+rVV10": 5.4, "HSE06-D3(BJ)": 4.1, "rev-vdW-DF2": null, "RPBE": 4.4}}]}, {"of": "From the adsorbed complex over the saddle. The molecule can desorb instead, so this doesn't rank gases by how readily they react.", "rates": [{"celsius": 100, "log10_per_second": {"r²SCAN+rVV10": 10.5, "HSE06-D3(BJ)": null, "rev-vdW-DF2": 10.7, "RPBE": null}}, {"celsius": 200, "log10_per_second": {"r²SCAN+rVV10": 11.1, "HSE06-D3(BJ)": null, "rev-vdW-DF2": 11.3, "RPBE": null}}, {"celsius": 300, "log10_per_second": {"r²SCAN+rVV10": 11.5, "HSE06-D3(BJ)": null, "rev-vdW-DF2": 11.6, "RPBE": null}}, {"celsius": 400, "log10_per_second": {"r²SCAN+rVV10": 11.8, "HSE06-D3(BJ)": null, "rev-vdW-DF2": 11.9, "RPBE": null}}]}]}, "notes": ["A separate search over sites and conformers found no product of this equation alone that lies more than 0.05 eV below this path's.", "The adsorbed complex was relaxed from one that another case's search had found.", "HSE06-D3(BJ)'s exact exchange is on VASP's coarser grid (PRECFOCK = Fast). "], "states": {"about": "All of these are r²SCAN+rVV10's, unless a key names another method. An atom's number is its place in the cell, and a bonded neighbour is any atom within about 1.3 times the sum of the covalent radii, which at a saddle can be a mere contact. Energies count from the surface before the step, with any arriving gas far away. An imaginary wavenumber is from DFT's curvature along a direction that the optimiser's model gave, so its size is roughly a lower limit. Stiff vibrations are the harmonic ones above 1300 cm⁻¹, of the atoms around the reacting bonds alone. An atom's moment is that within its Voronoi cell. A slab's gap and edges are those of the whole thin slab at its k-points, surface states and underside included, so they aren't the material's own. Where a molecule has no bound empty level, its LUMO is a state of its box. The dipole is the whole cell's, and is positive where its positive end is on top. Bader's charges are from VASP's smooth valence density, in basins that critic2 found, and in tests lay up to 0.23 e from those of our DFT code (about 6% of Si's, and 10% of H's). ", "in_order": [{"state": "the surface before the step", "is": "a minimum", "lengths_Å": {"C145–H147": 1.1}, "stiff_vibrations_per_cm": [1434, 1458, 2976, 3034, 3071], "bonded_neighbours_Å": {"C145": "H146 1.09, H148 1.10, H147 1.10, Al144 2.00", "H147": "C145 1.10"}, "bader_charges_e": {"C145": -0.57, "H147": -0.06}, "gap_eV": {"r²SCAN+rVV10": 4.17, "HSE06-D3(BJ)": 4.93}, "band_edges_from_the_vacuum_eV": {"r²SCAN+rVV10": {"highest_filled": -5.53, "lowest_empty": -1.35}, "HSE06-D3(BJ)": {"highest_filled": -6.18, "lowest_empty": -1.25}}, "dipole_e_Å": -0.13}, {"state": "the arriving gas", "is": "an atom of H", "bonded_neighbours_Å": {"H153": "none"}, "bader_charges_e": {"H153": 0.0}, "moments_muB": {"molecule": 1.0, "H153": 1.0}}, {"state": "the adsorbed complex", "is": "a minimum off the path, the lowest that was found with the gas whole, which may lie at another site", "energy_eV": -0.29, "lengths_Å": {"H153–N100": 1.89, "H153–H115": 1.81}, "stiff_vibrations_per_cm": [1439, 1451, 2981, 3040, 3067], "bonded_neighbours_Å": {"N100": "H101 1.01, H102 1.02, Al86 1.85", "H115": "N91 1.03", "H153": "none"}, "bader_charges_e": {"N100": -1.52, "H115": 0.46, "H153": -0.14}, "moments_muB": {"cell": 1.0, "H153": 0.63, "N100": 0.21}, "gap_eV": {"r²SCAN+rVV10": 2.51, "HSE06-D3(BJ)": 3.22}, "dipole_e_Å": -0.24}, {"state": "the path's start", "is": "a minimum", "energy_eV": -0.07, "lengths_Å": {"H153–H147": 1.81, "C145–H147": 1.11}}, {"state": "the saddle", "is": "a saddle", "energy_eV": 0.03, "lengths_Å": {"H153–H147": 0.96, "C145–H147": 1.33}, "angles_deg": {"C145–H147–H153": 173}, "imaginary_wavenumber_per_cm": 1007, "stiff_vibrations_per_cm": [1388, 1498, 3028, 3088], "bonded_neighbours_Å": {"C145": "H146 1.09, H148 1.10, H147 1.33, Al144 1.99", "H147": "H153 0.96, C145 1.33", "H153": "H147 0.96"}, "bader_charges_e": {"C145": -0.7, "H147": 0.07, "H153": -0.11}, "moments_muB": {"cell": 1.0, "H153": 0.49, "C145": 0.36}, "gap_eV": {"r²SCAN+rVV10": 2.34, "HSE06-D3(BJ)": 3.07}, "dipole_e_Å": -0.24}, {"state": "the path's end", "is": "a minimum", "energy_eV": -0.4, "lengths_Å": {"H153–H147": 0.74, "C145–H147": 3.46}, "stiff_vibrations_per_cm": [1376, 3036, 3123, 4359], "bonded_neighbours_Å": {"C145": "H146 1.09, H148 1.10, Al144 1.97", "H147": "H153 0.74", "H153": "H147 0.74"}, "bader_charges_e": {"C145": -0.81, "H147": -0.02, "H153": 0.02}, "moments_muB": {"cell": 1.0, "C145": 0.68}, "gap_eV": {"r²SCAN+rVV10": 2.82, "HSE06-D3(BJ)": 3.6}, "dipole_e_Å": -0.11}, {"state": "the surface after the step", "is": "a minimum", "stiff_vibrations_per_cm": [1376, 3034, 3123], "bonded_neighbours_Å": {"C145": "H146 1.09, H148 1.10, Al144 1.97"}, "bader_charges_e": {"C145": -0.8}, "moments_muB": {"cell": 1.0, "C145": 0.68}, "gap_eV": {"r²SCAN+rVV10": 2.83, "HSE06-D3(BJ)": 3.61}, "band_edges_from_the_vacuum_eV": {"r²SCAN+rVV10": {"highest_filled": -5.35, "lowest_empty": -2.52}, "HSE06-D3(BJ)": {"highest_filled": -5.82, "lowest_empty": -2.21}}, "dipole_e_Å": -0.12}, {"state": "the leaving gas", "is": "a molecule of H₂", "lengths_Å": {"H153–H147": 0.74}, "stiff_vibrations_per_cm": [4378], "bonded_neighbours_Å": {"H147": "H153 0.74", "H153": "H147 0.74"}, "bader_charges_e": {"H147": -0.02, "H153": 0.02}, "homo_lumo_gap_eV": {"r²SCAN+rVV10": 10.86, "HSE06-D3(BJ)": 11.46}}]}, "structures": {"about": "Positions in Å of the reacting groups and the atoms that hold them, with the vacuum along +z. The slab is periodic in its plane, so two bonded atoms may be printed a cell apart. The minima and saddles are r²SCAN+rVV10's.", "the path's start": "Al144 1.84 6.54 19.43; C145 0.67 5.43 20.61; H146 -0.11 4.75 20.24; H147 0.17 6.16 21.28; H148 1.28 4.81 21.28; H153 -0.79 7.45 22.11", "the saddle": "Al144 1.84 6.53 19.43; C145 0.69 5.37 20.56; H146 -0.22 4.80 20.32; H147 0.20 6.29 21.39; H148 1.23 4.77 21.30; H153 -0.22 6.86 22.03", "the path's end": "Al144 1.83 6.56 19.42; C145 0.59 5.43 20.46; H146 0.23 4.42 20.29; H147 -0.70 8.21 22.09; H148 0.31 5.77 21.47; H153 -0.78 8.89 22.37"}, "run_times": ["search for the lowest product with the learned potential PET-MAD and D3(BJ), 2 runs (153 to 157 atoms): 582 to 736 s each on 16 vCPUs (AMD EPYC, Intel Xeon).", "first guesses at the step's saddles with the learned potential PET-MAD and D3(BJ) (157 atoms): 791 s on 16 vCPUs (AMD EPYC).", "relaxations with a learned potential, and not DFT (152 atoms): 50 s on one shared H100.", "checks of the proposed structures with the learned potential PET-MAD and D3(BJ) (157 atoms): 49 s on 8 vCPUs (AMD EPYC).", "r²SCAN+rVV10 relaxation in VASP, with the learned potential PET-MAD choosing the steps, 12 runs (144 to 153 atoms): 242 to 1,124 s each on 32 vCPUs (AMD EPYC, Intel Xeon).", "r²SCAN+rVV10 single point in VASP, after a rough start in RPBE, 15 runs (144 to 153 atoms): 211 to 1,091 s each on 32 vCPUs (AMD EPYC, Intel Xeon).", "r²SCAN+rVV10 relaxation of a molecule in VASP, with the learned potential PET-MAD choosing the steps, 3 runs (1 to 13 atoms): 90 to 1,055 s each on 8 vCPUs (AMD EPYC).", "r²SCAN+rVV10 single point of a molecule in VASP, after a rough start in RPBE, 3 runs (1 to 13 atoms): 112 to 161 s each on 8 vCPUs (AMD EPYC, Intel Xeon).", "relaxations with the learned potential PET-MAD and D3(BJ) (152 atoms): 184 s on 16 vCPUs (AMD EPYC).", "r²SCAN+rVV10 search for saddles and their ends in VASP, with the learned potential PET-MAD choosing the steps (153 atoms): 4,291 s on 32 vCPUs (AMD EPYC).", "rev-vdW-DF2 single point of a molecule in VASP, after a rough start in RPBE, 2 runs (1 to 2 atoms): 28 to 63 s each on 8 vCPUs (AMD EPYC, Intel Xeon).", "RPBE single point of a molecule in VASP, after a rough start in RPBE, 2 runs (1 to 2 atoms): 19 to 33 s each on 8 vCPUs (AMD EPYC, Intel Xeon).", "HSE06-D3(BJ) single point of a molecule in VASP, after a rough start in RPBE, 2 runs (1 to 2 atoms): 26 to 40 s each on 8 vCPUs (AMD EPYC, Intel Xeon).", "rev-vdW-DF2 single point in VASP, after a rough start in RPBE, 5 runs (151 to 153 atoms): 271 to 497 s each on 16 vCPUs (AMD EPYC, Intel Xeon).", "RPBE single point in VASP, after a rough start in RPBE, 5 runs (151 to 153 atoms): 215 to 649 s each on 16 vCPUs (AMD EPYC, Intel Xeon).", "HSE06-D3(BJ) single point in VASP, after a rough start in RPBE, 5 runs (151 to 153 atoms): 276 to 1,226 s each on 32 vCPUs (AMD EPYC, Intel Xeon).", "r²SCAN+rVV10 force constants by finite differences in VASP, 5 runs (151 to 153 atoms): 1,792 to 5,123 s each on 32 vCPUs (AMD EPYC).", "r²SCAN+rVV10 force constants by finite differences in VASP, 2 runs (1 to 2 atoms): 297 to 332 s each on 8 vCPUs (AMD EPYC)."]}